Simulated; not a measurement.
{"formula": "EuPtGa", "space_group": "Pnma", "property": "Bader charges", "method": {"name": "r²SCAN, with Bader's analysis of the density", "program": "our DFT code", "known_error": "In our tests on over 100 crystals, our DFT code's and VASP's mean charges of an element differed by 0.01 e in the median, and by about 0.3 e at most, in perchlorates, where our DFT code's match a calculation with all the electrons."}, "notes": ["A Bader charge is not an oxidation state: in a salt it's usually smaller, and in an alloy it also counts how the atoms share the space.", "Our own script averages the atoms' charges, and gives any maximum of the density on a bond between two like atoms of a non-metal or metalloid to those atoms.", "Electrons between the atoms, as in an electride, count as an atom's unless the density has a maximum there.", "The values leave out spin–orbit coupling.", "The remaining notes are on the crystal's structure and ground state.", "r²SCAN puts Eu's filled 4f levels too high, which narrows the gap of a compound of divalent Eu or closes it, and its volume can be 5% too small. It also binds trivalent Eu too weakly, by about 0.6 eV for each Eu atom beyond its usual error, in our test against measurement.", "r²SCAN can choose the wrong magnetic order in a metal."], "values": {"mean_charges_e": {"Eu": 1.33, "Pt": -1.52, "Ga": 0.19}, "mean_basin_volumes_Å3": {"Eu": 18.8, "Pt": 26.9, "Ga": 16.6}}, "structure": {"cell": {"a": 7.208, "b": 4.475, "c": 7.716}, "sites": [["Eu", "4c", 0.0169, 0.25, 0.1891], ["Pt", "4c", 0.2933, 0.25, 0.8962], ["Ga", "4c", 0.1624, 0.25, 0.5748]], "relaxed_in": "r²SCAN", "starting_structure": "a calculated one from the Materials Project"}, "ground_state": {"method": "r²SCAN", "program": "our DFT code", "energy_above_hull_meV_per_atom": 0, "magnetic_order": "antiferromagnetic"}, "repeats": [{"of": "Bader's analysis", "report": ["The program critic2 divided VASP's r²SCAN density of our DFT code's structure among the atoms by Bader's method.", "Bader charges, in e, as each element's mean: Eu +1.33, Pt −1.51 and Ga +0.19."]}], "run_times": {"this_property": ["Our DFT code, r²SCAN single point with Bader charges (24 atoms, 192 k-points, spin-polarised): 2.5 min on 16 vCPUs (AMD EPYC)."]}}